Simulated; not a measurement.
{"property": "local vibrational modes of a defect", "host": "germanium", "formula": "Ge", "defect": "S on a site of Ge paired with a vacancy of Ge", "symbol": "S_Ge–v_Ge", "charge": "-2", "space_group_of_the_host": "Fd-3m", "series": ["Local modes of S on a site of Ge paired with another defect, in germanium", "Local modes of S_Ge–v_Ge in germanium, by charge", "Local modes of S_Ge–v_Ge(-2) across hosts"], "method": "Every value is calculated by DFT, and not measured, in the plane-wave PAW program VASP 6.6.1, and is in the meta-GGA r²SCAN unless it's under another method's name. The cell has 64 sites, on the measured lattice (at 298 K, doi:10.1107/S0021889875010965), with a shifted 2×2×2 k-mesh, a cutoff of 500 eV and the PAW files Ge_d and S_GW. Its charge has a uniform background, and its forces no correction for that. Each run began with a rough one in PBEsol, from neutral atoms, whose mismatch in charge can set off a BRMIX warning there. The form and spin that it starts from were the lowest at this charge in HSE06, in a search of many sites, shapes and spins in our DFT code, on an earlier build, in which this charge is stable for some Fermi levels. That leaves out states whose carrier spreads into the host's bands. Such a search misses a lower form in about 4% of cases. r²SCAN relaxed that start, and moved the light atom (S#1) by ±0.02 Å along three axes. The other force constants began as the perfect supercell's in r²SCAN, with guessed springs for new bonds. Those that a local mode needs were then calculated, by further moves along it, until at least 95% of it lay along calculated moves. That analysis is by our own code. To compare methods, r²SCAN, the screened hybrid HSE06 and the GGAs PBEsol and RPBE were each set to relax the defect in a cell of 64 sites with one k-point, and to move one light atom there along its stiffest axis. All keep that one lattice. Each method's own would change its values. There is no dispersion term, spin–orbit coupling, temperature or zero-point expansion of the lattice.", "lab_check": "For modes of heavier atoms, r²SCAN passed a check against 45 measured lines in semiconductors, with none in an oxide. It found no mode for one. Its harmonic values of the rest were 2.0% off on average and 9% at worst, and its changes between defects in one host were 8% off, with the right sign in 269 of the 270 that were over 3%. HSE06 was about 2% off, and PBEsol and RPBE 3 to 4% too low. Over both H and heavier atoms, 45 isotope shifts were 4.6% off. Most of the measured lines were read in abstracts, reviews and tables, and no mode in a gap of the host's bands was among them.", "known_error": "No larger cell was tried in this host. In silicon, a cell of this size with this k-mesh mostly gave wavenumbers up to 3% lower than one of 216 sites, and another structure for H beside Pt or Ag. Harder PAW files at 950 eV changed 115 defects' modes by 0.5% on average and 7% at most. Moving every atom changed three defects' by at most 0.2%. A mode near a band's edge can count as local in one cell and not in another, and one can be missed if it's weakly localised, above all in a gap, or if it lies mostly on a displaced neighbour. Under 1,000 cm⁻¹ HSE06's values, which come from its forces, are now and then rough. ", "definitions": "A local mode here lies outside the perfect crystal's phonon bands (over 1% above their top, or in a gap and 2.5% clear of them), and has at least 30% of its kinetic energy on the light atoms and their neighbours. The defect's other atoms may have modes of their own, which are given apart, and only where they were calculated and lie over 2% above the bands. The point group is that of the atoms within about 3 Å of the defect, to 0.05 Å. Modes that it makes degenerate are given as one, at their mean, since the cell's shape and its k-points can split them, and can lower the point group too. Wavenumbers are harmonic unless they're called anharmonic, and are for each element's commonest isotope. Whether a mode shows in infrared absorption or Raman scattering isn't calculated. A light atom's force constants and own wavenumbers are with every other atom held, along its three principal axes, and aren't lines of a spectrum. Its quartiles are those of the wavenumbers among which its kinetic energy along that axis is shared once all atoms move. Inside the host's bands these are rough, since they rest mostly on the perfect crystal's force constants, and are no sharp lines. A small v is a vacancy.", "notes": ["In r²SCAN an empty level lies only 0.13 eV above a filled one of the same spin, which can soften its modes too much."], "structure_in_r²SCAN": {"shape": "One S lies on a 4-fold site of Ge, with 3 Ge at 2.43 Å. A 4-fold site of Ge is empty, 2.58 Å from the S.", "point_group": "C3v", "atoms_Å": {"S#1": "0.000 0.000 0.000", "Ge#2": "-1.462 -1.370 1.370", "Ge#3": "1.370 1.463 1.371", "Ge#4": "1.370 -1.371 -1.463"}, "largest_force_left_eV/Å": 0.01}, "electrons_in_r²SCAN": {"net_spin_μB": 0, "least_gap_within_one_spin_at_the_k_point_eV": 0.13, "energies_of_other_net_spins_above_it_unrelaxed_with_64_sites_and_one_k_point_eV": {"2 μB": 0.4}}, "top_of_the_host's_phonon_bands_in_r²SCAN": "297 cm⁻¹, from the force constants of a perfect cell of 216 sites.", "local_modes": "In r²SCAN none was found about S#1, whose motion is shared among the host's own modes, or only weakly localised.", "light_atoms_in_r²SCAN": [{"atom": "S#1", "neighbours_Å": {"Ge#2": 2.427, "Ge#3": 2.428, "Ge#4": 2.428}, "principal_axes": [{"axis": "0.77 0.15 -0.62", "force_constant_eV/Å²": 6.53, "own_wavenumber_cm⁻¹": 236, "quartiles_cm⁻¹": [220, 250, 250]}, {"axis": "-0.27 -0.80 -0.53", "force_constant_eV/Å²": 6.52, "own_wavenumber_cm⁻¹": 236, "quartiles_cm⁻¹": [220, 250, 250]}, {"axis": "0.58 -0.58 0.58", "force_constant_eV/Å²": 3.91, "own_wavenumber_cm⁻¹": 182, "quartiles_cm⁻¹": [120, 190, 220]}]}], "own_wavenumber_of_S#1_along_its_stiffest_axis": {"by_method_with_64_sites_and_one_k_point_cm⁻¹": {"r²SCAN": 238, "HSE06": 249, "PBEsol": 229, "RPBE": 235}, "methods'_range_as_%_of_their_mean": 8.4}, "bonds_by_method_with_64_sites_and_one_k_point_Å": {"mean from S#1 to Ge#2, Ge#3 and Ge#4": {"r²SCAN": 2.425, "HSE06": 2.418, "PBEsol": 2.428, "RPBE": 2.433}}, "host_crystal": {"primitive_cell_Å": ["0.0000 2.8289 -2.8289", "-2.8285 -2.8288 0.0000", "0.0000 2.8289 2.8289"], "supercell_matrices": {"64 sites": [[2, 4, 2], [2, 0, 2], [2, 0, -2]]}}, "run_times": ["r²SCAN relaxation, force constants and local modes, in VASP, in the small cell, on a 2×2×2 k-mesh (63 atoms): 2,966 s on 32 vCPUs (Intel Xeon).", "r²SCAN relaxation and displacements, in VASP, in the small cell (63 atoms): 1,367 s on 16 vCPUs (AMD EPYC).", "HSE06 relaxation and displacements, in VASP, in the small cell (63 atoms): 2,175 s on 32 vCPUs (Intel Xeon).", "PBEsol relaxation and displacements, in VASP, in the small cell (63 atoms): 561 s on 16 vCPUs (AMD EPYC).", "RPBE relaxation and displacements, in VASP, in the small cell (63 atoms): 552 s on 16 vCPUs (AMD EPYC).", "r²SCAN single point at another spin, in VASP, in the small cell (63 atoms): 178 s on 32 vCPUs (Intel Xeon)."]}